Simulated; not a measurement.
{"formula": "Hf2MnFe", "space_group": "P4/mmm", "property": "plasma frequency and Fermi velocity", "method": {"name": "r²SCAN", "program": "The DFT code and BoltzTraP2 26.3.1", "known_error": "In our tests on 28 metals, its plasma frequencies missed the measured ones by 13% in the median and were mostly too high, most of all in the magnets Fe and FeSn, at 1.7 and 2.6 times the measured."}, "notes": ["BoltzTraP2 interpolated the bands from 273 irreducible k-points. The sums over the Fermi surface are at 300 K, without spin–orbit coupling. The plasma frequency is Drude's, unscreened. All electrons are taken to have one mean free path λ, which isn't calculated. Correlations that make electrons heavier are left out.", "These are the figures of the magnetic order that is given, and can change much with that order.", "The remaining notes are on the crystal's structure and ground state.", "r²SCAN puts the magnetic metals Cr, Fe and Co too low in energy beside many of their compounds, so one that has been made can seem unstable, most of all where that element is among its competing phases.", "r²SCAN can give a metal moments that are too large, or that the real one lacks, and can choose the wrong order."], "structure": {"cell": {"a": 4.567, "c": 3.241}, "sites": [["Hf", "2e", 0, 0.5, 0.5], ["Mn", "1a", 0, 0, 0], ["Fe", "1c", 0.5, 0.5, 0]], "relaxed_in": "r²SCAN", "starting_structure": "a calculated one from the Alexandria database"}, "values": {"plasma_frequency_eV": 5.72, "rms_fermi_velocity_1e5_m_per_s": 4.34, "resistivity_times_mean_free_path_1e-16_ohm_m2": 7.27, "lowest_plasma_frequency_eV": 5.55, "highest_plasma_frequency_eV": 6.05, "resistivity_times_mean_free_path_along_best_axis_1e-16_ohm_m2": 6.0, "resistivity_times_mean_free_path_along_worst_axis_1e-16_ohm_m2": 8.14, "spin_polarisation_of_current_percent": 28}, "ground_state": {"method": "r²SCAN", "program": "dft", "energy_above_hull_meV_per_atom": 126, "magnetic_order": "ferromagnetic"}, "notes_on_the_results": {"notes": ["The plasma frequency is 5.55 eV in the ab plane and 6.05 along c, with a root mean square of 5.72.", "The resistivity times λ is 8.14 × 10⁻¹⁶ Ω m² in the ab plane and 6.00 along c, with a harmonic mean of 7.27.", "The mean plasma frequency is 4.58 eV for the majority spin and 3.44 eV for the minority spin, which add in squares. In these sums the two spins have 0.31 and 0.81 states per eV and atom, with root-mean-square velocities of 6.58 and 3.07 × 10⁵ m/s. With one relaxation time, the current's spin polarisation is 28%, in favour of the majority spin.", "The remaining notes are on the crystal's structure and ground state.", "Another structure of this formula, one built by analogy with a form of Hf₂TcFe, in space group Fm-3m, lies 11 meV per atom below the crystal."]}, "run_times": {"this_property": ["r²SCAN single point with band energies, 3 runs (4 atoms, 3,146 k-points, spin-polarised): from 18 s (bands at 110 k-points) to 32 s (bands at 273 k-points) on 16 vCPUs (Intel Xeon), summing to 78 s.", "BoltzTraP2, band interpolation and Boltzmann transport, 2 runs (4 atoms, 10 bands): 12 s (110 irreducible k-points) and 13 s (273 irreducible k-points) on 4 vCPUs (AMD EPYC).", "Together these used 22 vCPU-minutes."]}}